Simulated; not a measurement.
{"formula": "ScMgGa3", "space_group": "Cmcm", "property": "optical response and colour of a metal", "method": {"name": "r²SCAN", "program": "dft", "known_error": "In our tests on 21 metals, its reflectance near 633 nm missed the measured one by 4 percentage points in the median, but by 19 to 28 in copper, TiN and AuAl₂, and in an earlier test by 38 in VN."}, "notes": ["The spectrum is that of independent particles, without local fields or spin–orbit coupling. The free electrons' damping isn't calculated, but taken as 0.1 eV. The transitions between bands are smeared by 0.1 eV, and their lifetimes, which would smooth peaks and dips, are left out.", "A reflectance is a flat surface's at normal incidence, and the colour is that of its mirror reflection in daylight. They and ε are means over polarisations. The film is free-standing and has that mean ε, and the sunlight is AM1.5G. The sphere is far smaller than the wavelength, and a value for a range is a mean over photon energy. The dip is the lowest clear local minimum from 390 to 750 nm, and its place is only rough.", "The lowest plasmon is taken as the first energy at which ε₁ rises through zero with an ε₂ under 2, or under 5 if that zero is sharp. The strongest peak of energy loss can lie far higher. Over 8 eV ε₁ often grazes zero, so the plasmon can be many eV wide, and another zero could have counted. Its energy hasn't been tested against measurement."], "structure": {"cell": {"a": 3.36, "b": 25.492, "c": 4.21}, "sites": [["Sc", "4c", 0, 0.0733, 0.25], ["Mg", "4c", 0, 0.7864, 0.25], ["Ga", "4c", 0, 0.3781, 0.25], ["Ga", "4c", 0, 0.4755, 0.25], ["Ga", "4c", 0, 0.6772, 0.25]], "relaxed_in": "r²SCAN", "starting_structure": "a calculated one from the Alexandria database"}, "values": {"unscreened_plasma_energy_of_free_electrons_eV": 4.29, "least_unscreened_plasma_energy_over_polarisations_eV": 2.19, "polarisation_of_plasmon_and_onset": "along a", "lowest_plasmon_eV": 14.61, "interband_onset_eV": null, "reflectance_percent": {"450 nm": 63, "550 nm": 58, "633 nm": 62, "650 nm": 63}, "permittivity_at_633_nm": {"ε1": -2.1, "ε2": 27}, "dip_in_reflectance": {"wavelength_nm": 530, "reflectance_percent": 58}, "interband_ε2": {"0.5 eV": 68, "0.75 eV": 62, "1 eV": 49, "1.25 eV": 35, "1.5 eV": 31, "2 eV": 26, "3 eV": 22, "5 eV": 6.7}, "plasmonic_quality_−ε1/ε2_at_633_nm": 0.08, "colour_CIELAB": {"L*": 81, "a*": 3, "b*": -2, "C*": 4}, "sunlight_absorbed_by_an_opaque_piece_percent": 36, "daylight_through_a_10_nm_film_percent": 17, "width_of_hyperbolic_range_eV": 0.05, "absorption_of_a_small_sphere_in_water_um2_per_um3": {"400 to 700 nm": 10, "700 to 1350 nm": 3.8}, "mean_interband_ε2_from_800_to_2500_nm": 48}, "ground_state": {"method": "r²SCAN", "program": "dft", "energy_above_hull_meV_per_atom": 27, "magnetic_order": "none"}, "notes_on_the_results": {"notes": ["The free electrons' plasma energy is 4.29 eV (6.1 along a, 2.2 along b and 3.7 along c). The plasmon is given for light polarised along a, where the crystal conducts best. With the transitions between bands, the lowest plasmon lies at 14.61 eV, where that polarisation's ε₁ rises through zero and ε₂, with the free electrons' part, is 0.17.", "Up to 8 eV, the mean ε₂ of the transitions between bands has a local peak of 70 at 0.6 eV. For light polarised along a, the ε₂ of the transitions between bands is already over 1 at 0.3 eV, the lowest energy that is looked at, so no onset is given. A clear window, in which it stays under 1 just above the plasmon, is looked for only where the plasmon lies under 5 eV.", "At 633 nm, by axis, ε is −14 + 21i along a, −1.1 + 29i along b and 8.9 + 30i along c. Depending on the polarisation, it reflects 69% along a, 60% along b and 57% along c, a contrast of 13 points by the unrounded values.", "The absorption of a small sphere of it in water has no strong, clear peak between 0.5 and 5 eV, but rises to 57 μm² per μm³ by 5 eV. The sphere's plasmon needs ε₁ near −3.5 and a small ε₂.", "From 0.33 eV to 0.38 eV the crystal is hyperbolic: ε₁ is negative for one polarisation and positive for another, and in both larger in size than ε₂. The loss matters least at 0.36 eV, where ε is −225 + 110i along a, 81 + 76i along b and −19 + 65i along c. Its lower end is set by the positive ε₁, and just beyond it ε is 68 + 68i along b. Its upper end is set by the positive ε₁, and just beyond it ε is 84 + 86i along b."]}, "run_times": {"this_property": ["r²SCAN single point with independent-particle optics (10 atoms, 450 k-points, 126 bands, k·p interpolation between the k-points): 1.8 min on 4 vCPUs (AMD EPYC)."]}}